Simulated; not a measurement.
{"formula": "LaAu4Ge2", "space_group": "P4_2/mnm", "property": "electric field gradients and quadrupole couplings", "method": {"name": "r²SCAN", "program": "dft", "known_error": "These runs use's own PAW data, which differ from the ground state's."}, "notes": ["The gradients are for atoms at rest. Vzz is the tensor's principal value of largest size. A coupling is the size of eQVzz/h, for the isotope's tabulated quadrupole moment Q (Stone, IAEA, INDC(NDS)-0833, 2021).", "Spin–orbit coupling is left out, which can move the gradients at and beside Au. In our tests it moved some heavy elements' by next to nothing, and Bi's in Bi₂Se₃ by over half."], "caution": "Some of these results are doubtful; see the notes after them.", "structure": {"cell": {"a": 8.121, "c": 4.245}, "sites": [["La", "2a", 0, 0, 0], ["Au", "8i", 0.1746, 0.5737, 0], ["Ge", "4f", 0.2755, 0.2755, 0]], "relaxed_in": "r²SCAN", "starting_structure": "a calculated one from the Alexandria database"}, "values": {"sites": {"La": {"Vzz_1e21_V_per_m2": -8.56, "asymmetry": 0.6, "isotope": "139La", "quadrupole_coupling_size_MHz": 42.6, "highest_NQR_line_MHz": 8.79}, "Au": {"Vzz_1e21_V_per_m2": 3.65, "asymmetry": 0.95, "Vzz_axis": "at right angles to c", "isotope": "197Au", "quadrupole_coupling_size_MHz": 48.3, "highest_NQR_line_MHz": 27.5}, "Ge": {"Vzz_1e21_V_per_m2": -8.37, "asymmetry": 0.36, "isotope": "73Ge", "quadrupole_coupling_size_MHz": 39.7, "highest_NQR_line_MHz": 6.54}}}, "ground_state": {"method": "r²SCAN", "program": "dft", "energy_above_hull_meV_per_atom": 61, "magnetic_order": "none"}, "notes_on_the_results": {"notes": ["At Au, a coarser mesh of k-points changes the gradient by 5%.", "By Löwdin's projections in the DFT code, Au's d orbitals hold 9.66 electrons, and dxy + dx²−y² − (dxz + dyz)/2 − dz² is −0.05, with z along the axis of Vzz. These counts move charge from anions to cations, so they compare only between sites with like neighbours, and to about 0.03 electron. A positive imbalance makes Vzz more positive, but uneven p orbitals, which aren't counted, often outweigh it.", "The gradient at Au is less sure than the known error says. Those of linear gold(I) were 11 to 38% too small, and those of square-planar gold(III) up to 1.9 mm/s off, most of all where the measured one is near zero.", "At La and Ge, a coarser mesh of k-points may change the gradient by up to a quarter, or by 0.04 × 10²¹ V/m² where it is small.", "Where the asymmetry is near 1, Vzz's sign and axis say little.", "The remaining notes are on the crystal's structure and ground state.", "Another structure of this formula, one from Alexandria in space group Cmmm, lies 47 meV per atom below the crystal."]}, "run_times": {"this_property": ["r²SCAN single point with electric field gradients (14 atoms, 640 k-points): 1.9 min on 4 vCPUs (Intel Xeon).", "r²SCAN single point with electric field gradients on a coarser k-mesh as a check (14 atoms, 288 k-points): 69 s on 4 vCPUs (Intel Xeon).", "r²SCAN single point (14 atoms, 288 k-points): 48 s on 4 vCPUs (Intel Xeon).", "Together these used 15 vCPU-minutes."]}}